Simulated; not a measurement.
{"formula": "NbFeGe", "space_group": "Amm2", "property": "surface energy and work function", "of": {"face": "(1 2 0)", "terminations": ["Nb, with Fe at 0.50 Å beneath it as cut", "Fe, with Nb at 0.28 Å beneath it as cut"]}, "method": {"name": "r²SCAN on a slab", "program": "dft", "known_error": "In our r²SCAN tests on four faces of Fe and Ni, work functions were 0.25 to 1.0 eV too low, and Fe's mean surface energy matched measurement; other magnets' are untested."}, "notes": ["The slab was started in the crystal's magnetic order, and no other was tried at the face.", "The surface stress is rough: in our test on one face of a metal, it went from 0.8 to 1.9 N/m with the mesh and the thickness.", "The moments are sizes, for each element's outermost atoms, however deep those lie. Each is within a sphere whose radius is about 0.4 of its atom's shortest bond, so a change in that bond at the face changes the value by that alone.", "The cut breaks 20.5 Nb–Fe (2.82 to 2.97 Å), 13.7 Nb–Ge (2.64 to 2.67 Å), 9.1 Fe–Ge (2.43 to 2.50 Å), 9.1 Nb–Nb (3.43 to 3.44 Å) and 4.6 Fe–Fe (2.85 to 2.92 Å) bonds per nm², for the two new faces together.", "The slab's two sides differ, so its energy and stress are their means, and any pair of numbers is in the order of the terminations.", "The slab is bare and stoichiometric. A learned potential (PET-OMat) chose its cut and starting positions, from which r²SCAN relaxed it, with its middle held. A reconstruction may have been missed, and no other thickness was tried.", "The remaining notes are on the crystal's structure and ground state.", "r²SCAN puts the magnetic metals Cr, Fe and Co too low in energy beside many of their compounds, so one that has been made can seem unstable, most of all where that element is among its competing phases.", "r²SCAN can give a metal moments that are too large, or that the real one lacks, and can choose the wrong order."], "structure": {"cell": {"a": 3.553, "b": 11.305, "c": 6.566}, "sites": [["Nb", "2a", 0, 0, 0], ["Nb", "4d", 0, 0.204, 0.3844], ["Fe", "2b", 0.5, 0, 0.3408], ["Fe", "4e", 0.5, 0.129, 0.714], ["Ge", "2a", 0, 0, 0.5929], ["Ge", "4e", 0.5, 0.1654, 0.0888]], "relaxed_in": "r²SCAN", "starting_structure": "a calculated one from the Materials Project", "slab": {"atoms": 72, "thickness_A": 12.0, "surface_cell": {"a": 6.57, "b": 13.35, "gamma": 90.0}}}, "values": {"mean_surface_energy_J_per_m2": 2.14, "work_function_eV": [3.58, 3.89], "mean_tensile_surface_stress_averaged_over_directions_N_per_m": 0.0, "outer_atoms_move_out_from_slab_middle_A": [{"Nb": -0.35}, {"Fe": -0.27}], "moment_within_spheres_of_topmost_atoms_μB": [{"Fe": 2.44}, {"Fe": 2.77}], "their_moment_within_spheres_in_the_crystal_μB": [{"Fe": 2.47}, {"Fe": 2.41}]}, "ground_state": {"method": "r²SCAN", "program": "dft", "energy_above_hull_meV_per_atom": 19, "magnetic_order": "antiferromagnetic"}, "notes_on_the_results": {"notes": ["Another cut of this face gives 2.14 J/m².", "The remaining notes are on the crystal's structure and ground state.", "The crystal's structure is within 0.1 Å of space group P-62m.", "The crystal's relaxation began in space group Ima2 with 18 atoms in the primitive cell, and ended within 0.03 Å of the higher symmetry of space group Amm2.", "The crystal lies 19 meV per atom above another structure of this formula, one from our own calculations in space group P4/nmm."]}, "run_times": {"this_property": ["The learned potential PET-OMat, first guess at the structure, which DFT may not use (36 atoms): 11 s on 4 vCPUs (Intel Xeon).", "The learned potential PET-OMat, screening and relaxations of candidate slabs, 3 runs (at most 96 atoms): from 2.0 min (1 face) to 3.4 min (5 faces) on 16 vCPUs (AMD EPYC), summing to 8.1 min.", "r²SCAN relaxation in a fixed cell, 3 runs (spin-polarised, cell with vacuum): from 2.4 min (36 atoms, 36 k-points, 5 steps) to 6.7 min (72 atoms, 18 k-points, 7 steps) on 16 vCPUs (AMD EPYC), summing to 16 min.", "r²SCAN relaxation in a fixed cell, 4 runs (72 atoms, 18 k-points, spin-polarised, cell with vacuum): from 10 s (6 steps) to 31 s (12 steps) on one H100 GPU, summing to 80 s.", "r²SCAN single point, 7 runs (spin-polarised): from 10 s (72 atoms, 40 k-points, cell with vacuum) to 20 s (72 atoms, 45 k-points, cell with vacuum) on one H100 GPU, summing to 1.7 min.", "r²SCAN single point, 4 runs (spin-polarised): from 2.8 min (36 atoms, 72 k-points, cell with vacuum) to 4.7 min (72 atoms, 216 k-points) on 16 vCPUs (AMD EPYC), summing to 15 min.", "Together these used 10 vCPU-hours and 3.0 min of an H100.", "These runs were for 7 cuts of its faces together."]}}